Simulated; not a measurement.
{"formula": "La3RhPd2", "space_group": "Cmmm", "property": "electric field gradients and quadrupole couplings", "method": {"name": "r²SCAN", "program": "our DFT code", "known_error": "In our tests on 74 crystals, 83 quadrupole couplings of various elements lay typically 10% from the measured ones, and within 25% four times in five, though small ones can be far off."}, "notes": ["The gradients are for atoms at rest. Vzz is the tensor's principal value of largest size. A coupling is the size of eQVzz/h, for the isotope's tabulated quadrupole moment Q (Stone, IAEA, INDC(NDS)-0833, 2021). A site's number counts its element's sites in the structure's order."], "caution": "Some of these results are doubtful; see the notes after them.", "values": {"sites": {"La1": {"Vzz_1e21_V_per_m2": -0.93, "asymmetry": 0.88, "Vzz_axis": "along b", "isotope": "139La", "quadrupole_coupling_size_MHz": 4.61, "highest_NQR_line_MHz": 0.907}, "La2": {"Vzz_1e21_V_per_m2": -0.91, "asymmetry": 0.5, "Vzz_axis": "at 45° to its shortest bond (to Rh)", "isotope": "139La", "quadrupole_coupling_size_MHz": 4.52, "highest_NQR_line_MHz": 0.942}, "Rh": {"Vzz_1e21_V_per_m2": -1.01, "asymmetry": 0.08}, "Pd1": {"Vzz_1e21_V_per_m2": -1.41, "asymmetry": 0.13, "isotope": "105Pd", "quadrupole_coupling_size_MHz": 22.5, "highest_NQR_line_MHz": 6.74}, "Pd2": {"Vzz_1e21_V_per_m2": -0.9, "asymmetry": 0.57, "isotope": "105Pd", "quadrupole_coupling_size_MHz": 14.4, "highest_NQR_line_MHz": 4.1}, "Pd3": {"Vzz_1e21_V_per_m2": 1.08, "asymmetry": 0.22, "isotope": "105Pd", "quadrupole_coupling_size_MHz": 17.3, "highest_NQR_line_MHz": 5.13}}}, "structure": {"cell": {"a": 5.149, "b": 15.381, "c": 7.297}, "sites": [["La", "4k", 0, 0, 0.2428], ["La", "8n", 0, 0.3298, 0.2422], ["Rh", "4i", 0, 0.1683, 0], ["Pd", "2b", 0.5, 0, 0], ["Pd", "2c", 0.5, 0, 0.5], ["Pd", "4j", 0, 0.1608, 0.5]], "relaxed_in": "r²SCAN", "starting_structure": "a calculated one from the Alexandria database"}, "ground_state": {"method": "r²SCAN", "program": "our DFT code", "energy_above_hull_meV_per_atom": 84, "magnetic_order": "none"}, "notes_on_the_results": {"notes": ["At La1, a coarser mesh of k-points changes the gradient by 20%.", "At La2, a coarser mesh of k-points changes the gradient by 16%.", "The gradient at Pd1, Pd2 and Pd3 is what is left of large parts that cancel. In our repeats of gradients over 0.3 × 10²¹ V/m² that passed our other checks, our DFT code's and VASP's sizes differed by over a quarter at 3 of 36 sites of Pd and 12 of 55 of Pt.", "At Rh, Pd1, Pd2 and Pd3, a coarser mesh of k-points may change the gradient by up to a quarter, or by 0.04 × 10²¹ V/m² where it is small.", "Where the asymmetry is near 1, Vzz's sign and axis say little."]}, "run_times": {"this_property": ["Our DFT code, r²SCAN single point with electric field gradients, 2 runs (12 atoms): 8 s (320 k-points) and 22 s (648 k-points) on 16 vCPUs."]}}